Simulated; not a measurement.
{"property": "formation energy and charge levels of a defect in a 2D semiconductor or insulator", "host": "monolayer WSe₂ (2H)", "formula": "WSe2", "defect": "Ru on a site of W", "symbol": "Ru_W", "series": ["Atoms on a site of W, in monolayer WSe₂, with what is put in changing", "Monolayers with Ru on the site of a cation, with the host changing", "Ru_W in monolayer WSe₂, with the biaxial strain changing"], "method": "Plane-wave PAW DFT in our DFT code, on a free-standing monolayer that repeats only in its plane, with no symmetry and no vibrations. r²SCAN+rVV10 made 75 rough relaxations in a cell of 48 sites at one k-point, from different sites, remade bonds, random moves and net spins, and from the lowest neutral shapes among 120 relaxations in the learned potential PET-MAD and in another. r²SCAN+rVV10 relaxed the lowest few at each charge in the main cell of 108 sites at Γ, and HSE06, which has no dispersion here, relaxed the lowest few of those, and each charge's shape at the next. r²SCAN+rVV10 also tried HSE06's lowest. rev-vdW-DF2 relaxed only r²SCAN+rVV10's lowest, or failing that HSE06's. Each of these three functionals has its own lattice, which is held. Forces were brought under 0.025 eV/Å. The charges from −2 to +2 were tried. The screened hybrid is a single point on HSE06's structure. It is r²SCAN with a share of exact exchange that follows the sheet's calculated screening, from 6% at short range to 100% at long range. Spin–orbit coupling is only in the values that name it, which are single points with any moment along the normal. Each listed charge's lowest state in the main cell was tested by our DFT code's search for lower electronic states. A charged cell is corrected to a lone defect by our own form of the dielectric-slab correction (after Komsa and others, Phys. Rev. X 4, 031044), with r²SCAN+rVV10's static polarisabilities and the far atoms' potentials.", "lab_check_and_known_error": "This kind missed its lab check for levels, sites and ionisation energies, and passed it for the type of doping. The levels were measured by tunnelling in Mo and W dichalcogenides on substrates, while these sheets are free, and are themselves uncertain by 0.1 to 0.35 eV. With spin–orbit shifts added, HSE06's one-electron levels missed 21 measured depths by 0.30 eV on average (14% of the gap, against a mark of 10%), mostly by being shallower, and ordered 87% of clearly different pairs rightly. Its charge transition levels missed 12 by 0.29 eV (15%), the screened hybrid's by 0.27 (14%), and both ordered only 55% rightly. HSE06 had the measured type of doping in 24 of 26 cases, and the site, shape or spin in 10 of 14, some of them measured on thicker crystals, and two hosts' ionisation energies missed by 3% on average. Before doubtful measurements were set aside those were 25 of 29, 10 of 15 and, for three hosts, 6%. No formation energy was checked against a measurement. In r²SCAN+rVV10, and mostly in Mo and W dichalcogenides, a cell about twice as large moved formation energies and levels by 0.02 eV on average (under 1% of the mean energy or gap), though a shallow carrier's can move by 0.2. In that functional VASP repeated 49 formation energies to 0.02 eV on average (0.7% of their mean size), and 99 levels to under 0.01 eV (0.3% of the gap). In 59 cases from across this kind, a search with three times the starts found an HSE06 state that was over 0.1 eV lower (4% of a typical gap) at 10 of 195 charges, by up to 0.85 eV, though at none in a Mo or W dichalcogenide.", "definitions": "A defect counts as named while its guests stay near their sites and no other atom leaves its own by most of a bond. Other defects of the same atoms, such as swaps, weren't searched in full. Charge transition levels are thermodynamic, between the lowest shapes and spins found at each charge, and include the weakly screened energy of charging a sheet in vacuum. Of the band gaps, only the screened hybrid's and G₀W₀'s have that energy too, so a level just beyond another method's edge (a negative depth) can be inside a free sheet's gap. The screened hybrid's depths can be a few tenths of an eV too large, as its gap is mostly wider than G₀W₀'s and lacks spin–orbit coupling. A substrate or a dielectric would narrow the gap, and make donors and acceptors shallower. A carrier spreads over the cell if its mean weight on the outer half of the atoms is over 60% of that on all. A charge that is only such a carrier isn't counted, and a method that doesn't hold a charge has no value for its levels. A defect that is positive at mid-gap acts as a donor, and one that is negative as an acceptor, while a neutral one may still be a deep trap. There two charges are given where a level lies within 0.1 eV, and a neutral defect's spread carrier counts as given up. The screening length is 2π times the in-plane polarisability. One-electron levels are Kohn–Sham eigenvalues above that method's valence band, aligned by the far atoms with no charge correction. They're among the ten bands on either side of the last filled one, less those that spread over the cell. Without spin or spin–orbit coupling each holds two electrons. HSE06's solid reservoirs have r²SCAN+rVV10's cells, which are scaled to its own minimum unless they hold layers, chains or molecules. In a limit that is rich in one of the host's elements, the monolayer sets the other's, and no further compound is considered. A method in which the monolayer is unstable against its elements has no such limits. Heights count from the bent sheet, and nearest atoms are in Å from the defect's middle, with z along the normal. Moments are Hirshfeld's. A small v is a vacancy.", "notes": ["HSE06 suits metals poorly, so its formation energies that rest on metallic Ru are less sure, though the levels don't rest on that. In HSE06, r²SCAN+rVV10 and rev-vdW-DF2 that metal has a cohesion of about 5.3, 6.7 and 7.2 eV an atom.", "In r²SCAN+rVV10 the level to the charge -2 lies well inside the conduction band, and isn't listed.", "In the screened hybrid the charge +2 is stable over less than 0.15 eV, which is within the method's error."], "host_values": {"lattice_constants_Å": {"HSE06": [3.287], "r²SCAN+rVV10": [3.299], "rev-vdW-DF2": [3.304]}, "bonds_in_HSE06_Å": {"W–Se": [2.52]}, "band_gap_eV": {"HSE06": 2.08, "screened hybrid": 2.58, "r²SCAN+rVV10": 1.7, "rev-vdW-DF2": 1.6, "r²SCAN+rVV10 with spin–orbit coupling": 1.41, "G₀W₀ from r²SCAN, on HSE06's structure": 2.35}, "valence_band_from_the_vacuum_eV": {"HSE06": -5.47, "screened hybrid": -5.77, "r²SCAN+rVV10": -5.34, "rev-vdW-DF2": -5.31, "r²SCAN+rVV10 with spin–orbit coupling": -5.09}, "static_screening_length_in_r²SCAN+rVV10_Å": 44.1, "formation_energy_eV_per_formula_unit": {"HSE06": -1.94, "r²SCAN+rVV10": -1.62, "rev-vdW-DF2": -1.48}}, "formation_energy_when_neutral_eV": {"from hcp Ru and bcc W": {"HSE06": 1.83, "r²SCAN+rVV10": 2.01, "rev-vdW-DF2": 1.98}, "on the two limits": "They are lower bounds, since a guest's own compounds with the host's elements may form first, which can raise them by several eV.", "W-rich, with Ru from hcp Ru": {"HSE06": 1.83, "r²SCAN+rVV10": 2.01, "rev-vdW-DF2": 1.98}, "Se-rich, with Ru from hcp Ru": {"HSE06": -0.11, "r²SCAN+rVV10": 0.39, "rev-vdW-DF2": 0.5}}, "charge_with_the_Fermi_level_at_mid_gap": {"HSE06": "0", "screened hybrid": "0", "r²SCAN+rVV10": "0", "rev-vdW-DF2": "0"}, "charges_stable_within_the_gap": {"HSE06": [1, 0, -1], "screened hybrid": [2, 1, 0, -1]}, "charge_transition_levels": [{"transition": "(+2/+1)", "from_the_vacuum_eV": {"HSE06": -5.68, "screened hybrid": -5.67, "r²SCAN+rVV10": -5.66, "rev-vdW-DF2": -5.65, "r²SCAN+rVV10 with spin–orbit coupling": -5.65}, "above_the_valence_band_eV": {"HSE06": -0.2, "screened hybrid": 0.09, "r²SCAN+rVV10": -0.32, "rev-vdW-DF2": -0.34, "r²SCAN+rVV10 with spin–orbit coupling": -0.56}, "below_the_conduction_band_eV": {"HSE06": 2.28, "screened hybrid": 2.48, "r²SCAN+rVV10": 2.02, "rev-vdW-DF2": 1.94, "r²SCAN+rVV10 with spin–orbit coupling": 1.97}}, {"transition": "(+1/0)", "from_the_vacuum_eV": {"HSE06": -4.85, "screened hybrid": -4.82, "r²SCAN+rVV10": -4.82, "rev-vdW-DF2": -4.9, "r²SCAN+rVV10 with spin–orbit coupling": -4.81}, "above_the_valence_band_eV": {"HSE06": 0.62, "screened hybrid": 0.95, "r²SCAN+rVV10": 0.53, "rev-vdW-DF2": 0.42, "r²SCAN+rVV10 with spin–orbit coupling": 0.28}, "below_the_conduction_band_eV": {"HSE06": 1.45, "screened hybrid": 1.63, "r²SCAN+rVV10": 1.18, "rev-vdW-DF2": 1.18, "r²SCAN+rVV10 with spin–orbit coupling": 1.13}}, {"transition": "(0/-1)", "from_the_vacuum_eV": {"HSE06": -3.65, "screened hybrid": -3.68, "r²SCAN+rVV10": -3.72, "rev-vdW-DF2": -3.74, "r²SCAN+rVV10 with spin–orbit coupling": -3.72}, "above_the_valence_band_eV": {"HSE06": 1.82, "screened hybrid": 2.09, "r²SCAN+rVV10": 1.62, "rev-vdW-DF2": 1.57, "r²SCAN+rVV10 with spin–orbit coupling": 1.37}, "below_the_conduction_band_eV": {"HSE06": 0.26, "screened hybrid": 0.49, "r²SCAN+rVV10": 0.08, "rev-vdW-DF2": 0.03, "r²SCAN+rVV10 with spin–orbit coupling": 0.04}}], "agreement_of_the_methods": "HSE06, r²SCAN+rVV10 and rev-vdW-DF2 agree on the sign of the formation energy from the elements, and span 0.18 eV, or 9% of the largest. HSE06, screened hybrid, r²SCAN+rVV10 and rev-vdW-DF2 agree on its charge at mid-gap. From the vacuum, the 4 functionals' (+2/+1) levels span 0.03 eV, or 1% of HSE06's gap. From the vacuum, the 4 functionals' (+1/0) levels span 0.08 eV, or 4% of HSE06's gap. From the vacuum, the 4 functionals' (0/-1) levels span 0.09 eV, or 4% of HSE06's gap.", "states": [{"charge": 2, "method": "HSE06", "net_spin_μB": 0, "structure": "One Ru lies on a site of W, with 6 Se at 2.49 Å and 6 W at 3.30 Å.", "Bader_charges_e": ["Ru +0.24"], "one_electron_levels_in_the_gap_eV": {"HSE06": ["1.18: empty, 55% on W, 29% on Se, 16% on Ru", "1.30 (×2): empty, 41% on W, 37% on Se, 22% on Ru", "2.06 (×2): empty, 57% on Se, 34% on Ru, 9% on W"], "r²SCAN+rVV10 with spin–orbit coupling": ["0.57 (×2): empty", "0.62 (×2): empty", "0.72 (×2): empty", "1.23 (×2): empty", "1.29 (×4): empty"]}, "charge_correction_eV": 2.94, "nearest_atoms": ["Ru 0.00 0.00 0.00", "Se -1.63 -0.94 1.62", "Se -1.63 -0.94 -1.63", "Se 0.00 1.88 1.63", "Se 0.00 1.88 -1.63", "Se 1.63 -0.94 1.63", "Se 1.63 -0.94 -1.63", "W -1.66 -2.85 0.00", "W 1.64 2.86 0.00", "W -3.30 -0.01 0.00", "W -1.64 2.86 0.00", "W 3.30 -0.01 0.00", "W 1.66 -2.86 0.00"]}, {"charge": 1, "method": "HSE06", "net_spin_μB": 1, "structure": "One Ru lies 0.18 Å sideways from a site of W, with 6 Se at 2.44 (×2) and 2.50 (×4) Å and 6 W at 3.15 (×2), 3.28 (×2) and 3.52 (×2) Å.", "largest_moments_μB": ["W 0.31", "W 0.31", "Ru 0.22"], "Bader_charges_e": ["Ru +0.27"], "one_electron_levels_in_the_gap_eV": {"HSE06": ["0.34: up, filled, 52% on W, 34% on Se, 14% on Ru", "1.51: up, empty, 49% on W, 32% on Se, 19% on Ru", "1.69: up, empty, 44% on W, 37% on Se, 19% on Ru", "1.37: down, empty, 53% on W, 32% on Se, 15% on Ru", "1.55: down, empty, 47% on W, 32% on Se, 21% on Ru", "1.79: down, empty, 40% on W, 39% on Se, 21% on Ru"], "r²SCAN+rVV10 with spin–orbit coupling": ["0.24: filled", "0.78: empty", "0.86: empty", "0.90: empty", "1.03: empty", "1.11: empty", "1.29: empty", "1.40: empty"]}, "charge_correction_eV": 0.74, "nearest_atoms": ["Ru 0.00 0.00 0.00", "Se 1.57 -1.13 1.59", "Se 1.57 -1.13 -1.59", "Se -1.57 -1.13 1.59", "Se -1.57 -1.13 -1.59", "Se 0.00 1.78 1.67", "Se 0.00 1.78 -1.67", "W -1.62 2.70 0.00", "W 1.62 2.70 0.00", "W 3.28 -0.19 0.00", "W -3.28 -0.19 0.00", "W 1.64 -3.11 0.00", "W -1.64 -3.11 0.00"]}, {"charge": 0, "method": "HSE06", "net_spin_μB": 0, "structure": "One Ru lies 0.32 Å sideways from a site of W, with 6 Se at 2.41 (×2) and 2.51 (×4) Å and 6 W at 3.05 (×2), 3.27 (×2) and 3.67 (×2) Å.", "Bader_charges_e": ["Ru +0.27"], "one_electron_levels_in_the_gap_eV": {"HSE06": ["0.57: filled, 57% on W, 33% on Se, 10% on Ru", "1.73: empty, 51% on W, 30% on Se, 19% on Ru", "2.00: empty, 65% on W, 28% on Se, 7% on Ru"], "r²SCAN+rVV10 with spin–orbit coupling": ["0.46 (×2): filled", "1.08 (×2): empty", "1.33 (×2): empty"]}, "nearest_atoms": ["Ru 0.00 0.00 0.00", "Se 1.51 -1.27 -1.56", "Se 1.51 -1.27 1.56", "Se -1.51 -1.27 -1.56", "Se -1.51 -1.27 1.56", "Se 0.00 1.71 1.70", "Se 0.00 1.71 -1.70", "W -1.61 2.59 0.00", "W 1.61 2.59 0.00", "W -3.25 -0.33 0.00", "W 3.26 -0.33 0.00", "W 1.60 -3.30 0.00", "W -1.60 -3.31 0.00"], "next_states_found": [{"higher_by_eV": {"HSE06": 0.23}, "net_spin_μB": 2, "structure": "One Ru lies 0.17 Å sideways from a site of W, with 6 Se at 2.47 (×4) and 2.51 (×2) Å and 6 W at 3.16 (×2), 3.36 (×2) and 3.48 (×2) Å."}, {"higher_by_eV": {"HSE06": 0.28}, "net_spin_μB": 0, "structure": "One Ru lies 0.17 Å sideways from a site of W, with 6 Se at 2.47 (×4) and 2.51 (×2) Å and 6 W at 3.16 (×2), 3.36 (×2) and 3.48 (×2) Å. Its moments are opposed (a broken-symmetry state), so this isn't a true gap between multiplets."}]}, {"charge": -1, "method": "HSE06", "net_spin_μB": 1, "structure": "One Ru lies 0.32 Å sideways from a site of W, with 6 Se at 2.43 (×2), 2.49 (×2) and 2.51 (×2) Å and 6 W at 3.03, 3.08, 3.27, 3.40, 3.64 and 3.68 Å.", "largest_moments_μB": ["W 0.35", "Ru 0.31", "W 0.13", "Se 0.06", "Se 0.06", "W 0.05"], "Bader_charges_e": ["Ru +0.32"], "one_electron_levels_in_the_gap_eV": {"HSE06": ["0.74: up, filled, 54% on W, 33% on Se, 13% on Ru", "1.20: up, filled, 52% on W, 31% on Se, 17% on Ru", "0.78: down, filled, 54% on W, 32% on Se, 14% on Ru", "2.03: down, empty, 59% on W, 27% on Se, 14% on Ru"], "r²SCAN+rVV10 with spin–orbit coupling": ["0.61: filled", "0.66: filled", "0.98: filled", "1.36: empty"]}, "charge_correction_eV": 0.74, "nearest_atoms": ["Ru 0.00 0.00 0.00", "Se -1.57 -1.22 1.54", "Se -1.57 -1.22 -1.53", "Se 1.49 -1.26 1.56", "Se 1.49 -1.26 -1.56", "Se -0.05 1.72 1.72", "Se -0.05 1.72 -1.72", "W 1.58 2.58 0.00", "W -1.68 2.59 0.00", "W 3.25 -0.32 0.00", "W -3.39 -0.33 0.00", "W -1.66 -3.28 0.00", "W 1.57 -3.29 0.00"], "next_states_found": [{"higher_by_eV": {"HSE06": 0.28}, "net_spin_μB": 3, "structure": "One Ru lies on a site of W, with 6 Se at 2.49 Å and 6 W at 3.35 Å."}]}], "lowest_neutral_shapes_of_the_search": [{"method": "r²SCAN+rVV10, roughly, in the small cell", "above_the_lowest_eV": 0.0, "net_spin_μB": 0, "structure": "One Ru lies 0.31 Å sideways from a site of W, with 6 Se at 2.42 (×2) and 2.53 (×4) Å and 6 W at 3.06 (×2), 3.29, 3.31 and 3.68 (×2) Å."}, {"method": "r²SCAN+rVV10, roughly, in the small cell", "above_the_lowest_eV": 0.18, "net_spin_μB": 2, "structure": "One Ru lies 0.16 Å sideways from a site of W, with 6 Se at 2.48 (×4) and 2.52 (×2) Å and 6 W at 3.18 (×2), 3.37 (×2) and 3.49 (×2) Å."}], "run_times": ["r²SCAN+rVV10 single point in our DFT code (48 atoms): 18 s on 4 vCPUs (AMD EPYC).", "r²SCAN+rVV10 rough relaxations of the search, up to eight in turn, in our DFT code, 18 runs (48 atoms): 68 to 1,573 s each on 4 vCPUs (AMD EPYC, Intel Xeon).", "relaxations with a learned potential, and not DFT (48 atoms): 5 s on one shared H100.", "relaxations with the learned potential PET-MAD, and not DFT (48 atoms): 65 s on 16 vCPUs (Intel Xeon).", "r²SCAN+rVV10 single point in our DFT code, 6 runs (108 atoms): 36 to 104 s each on 16 vCPUs (AMD EPYC).", "r²SCAN+rVV10 relaxation in our DFT code, 10 runs (108 atoms): 66 to 339 s each on 16 vCPUs (AMD EPYC).", "HSE06 single point in our DFT code (108 atoms): 14 s on one H200.", "HSE06 relaxation in our DFT code, 5 runs (108 atoms): 13 to 30 s each on one H200.", "HSE06 relaxation in our DFT code, 5 runs (108 atoms): 236 to 626 s each on 16 vCPUs (AMD EPYC).", "HSE06 relaxation in our DFT code (108 atoms): 19 s on one H100.", "HSE06 search for a lower electronic state in our DFT code, 4 runs (108 atoms): 39 to 65 s each on one H200.", "r²SCAN+rVV10 search for a lower electronic state in our DFT code, 4 runs (108 atoms): 350 to 636 s each on 16 vCPUs (AMD EPYC).", "screened hybrid single point in our DFT code (108 atoms): 24 s on one H100.", "screened hybrid single point with a search for a lower electronic state in our DFT code, 4 runs (108 atoms): 44 to 131 s each on one H200.", "rev-vdW-DF2 single point in our DFT code (108 atoms): 27 s on 16 vCPUs (AMD EPYC).", "rev-vdW-DF2 relaxation with a search for a lower electronic state in our DFT code, 4 runs (108 atoms): 75 to 308 s each on 16 vCPUs (AMD EPYC).", "r²SCAN+rVV10 spin–orbit single point in our DFT code (108 atoms): 14 s on one H100.", "r²SCAN+rVV10 spin–orbit single point with a search for a lower electronic state in our DFT code, 4 runs (108 atoms): 20 to 58 s each on one H200."]}